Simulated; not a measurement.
{"molecule": "TiI3", "what": "The cross section and rate for the ionisation of titanium triiodide by electrons, with its polarisability, in the gas", "formula": "I3Ti", "about": "Each species is calculated as one molecule in vacuum, in its lowest form found. Molecules are chosen to fill series, and some have never been made.", "series": ["The ions of MI3, in the gas", "The ions of TiX3, in the gas", "The ions of TiCl₃₋ₙIₙ, in the gas", "The ions of TiIₙ, in the gas"], "method": {"structure": "The lowest form found of the neutral, a doublet, from starts that the learned potential OrbMol-v2 proposed. It was relaxed in ωB97X-D3(BJ), in PySCF.", "cross_section": "The binary-encounter-Bethe (BEB) model of Kim and Rudd (Phys. Rev. A 50, 3954), a formula with no fitted constant, on the binding and kinetic energies of Hartree–Fock orbitals from PySCF 2.15.1. Those are in def2-TZVP. The level with the largest share (69%) of the orbital that ωB97X-D3(BJ)'s ion lacks is moved to ωB97M-V's vertical ionisation energy, as is any that lies above that, and the others keep Hartree–Fock's energies, which are often too deep. The rates depend strongly on those levels, so they're rougher than the peak. It's the total over all the ions that a collision gives, but leaves out excitation followed by autoionisation. Orbitals of like energies are listed together. Atoms beyond Ne have that basis uncontracted, and SBKJC core potentials, after Huo and Kim (Chem. Phys. Lett. 319, 576). Ionisation from those cores is left out.", "on_G₀W₀'s_levels": "The same sum, on ωB97X-D3(BJ)'s orbitals in that basis, with their binding energies from PySCF's G₀W₀ (density-fitted, by analytic continuation), and with no level moved. Each estimates a band of the photoelectron spectrum, without spin–orbit coupling, though beyond about 20 eV a real band often breaks up into satellites. Levels that DFT puts deeper than 40 eV only keep DFT's energies, and are marked so. A level's make-up is Löwdin's, in the free atoms' orbitals. Each spin has levels of its own, which only roughly stand for the ion's multiplets.", "dipole_and_polarisability": "ωB97M-V without its VV10 term, in PySCF, with all electrons in x2c-TZVPPall and diffuse functions. The polarisability is the electronic part alone, from the dipole in small static fields."}, "checks_against_measurements": ["On 1 measured peak cross section of a transition metal's compound, BEB on Hartree–Fock's levels is off by 0.30 Å² (2.0%), but that is too few to judge. BEB on G₀W₀'s levels is off by 9.7%.", "The rates, and the cross sections away from the peak, aren't checked.", "On 23 measured first photoelectron bands of transition metals' compounds (mostly closed shells), G₀W₀ is off by a mean of 0.25 eV (2.6%) and at most 0.7 eV, which passes the limit of 5% that was set beforehand. Their deeper levels aren't checked.", "On 16 measured polarisabilities (of hydrides, halides, three metallocenes and OsO4), ωB97M-V is off by a mean of 0.31 Å³ (3.6%), which passes the limit of 6% that was set beforehand, as do its trends. It had no case like this one, so this counts as unchecked."], "doubts": ["Some of these results are doubtful; see the notes after them."], "vertical_ionisation_energy_eV": {"ωB97M-V": 8.74, "PBE0-D3(BJ)": 8.37, "r²SCAN-D4": 8.01, "B2GP-PLYP-D3(BJ)": 7.67, "CCSD(T)": 7.99}, "Hartree–Fock_orbitals_[binding_eV,kinetic_eV,electrons]": [[10.1, 13.7, 2], [10.8, 14.2, 4], [11.0, 12.8, 4], [11.2, 13.4, 2], [11.8, 20.2, 2], [11.9, 22.5, 2], [12.3, 25.1, 1], [12.8, 14.9, 1], [15.4, 97.5, 1, "moved to the ionisation energy"], [24.4, 11.4, 5], [24.7, 10.4, 1], [50.8, 66.4, 1], [52.3, 65.7, 2], [54.3, 66.2, 3], [82.3, 37.3, 1], [84.3, 37.3, 1]], "BEB_cross_section_Å²": {"10 eV": 0.0507, "12 eV": 1.38, "15 eV": 5.26, "20 eV": 10.2, "30 eV": 15.4, "50 eV": 18.3, "70 eV": 18.1, "100 eV": 16.7, "200 eV": 12.3, "500 eV": 6.85, "1000 eV": 4.07}, "its_peak": {"eV": 56, "Å²": 18.4}, "BEB_rate_coefficient_for_Maxwellian_electrons_m³_per_s": {"kT = 2 eV": {"value": 7.8e-16, "with_the_methods'_highest_and_lowest_ionisation_energies": [7.8e-16, 8.4e-16]}, "kT = 3 eV": {"value": 6.2e-15, "with_the_methods'_highest_and_lowest_ionisation_energies": [6.2e-15, 6.4e-15]}, "kT = 5 eV": {"value": 3.6e-14, "with_the_methods'_highest_and_lowest_ionisation_energies": [3.6e-14, 3.7e-14]}, "kT = 10 eV": {"value": 1.6e-13, "with_the_methods'_highest_and_lowest_ionisation_energies": [1.6e-13, 1.6e-13]}}, "on_G₀W₀'s_levels": {"G₀W₀_levels_[binding_eV,kinetic_eV,electrons,make-up]": [[9.3, 83.1, 1, "69% Ti 3d"], [9.7, 13.9, 2, "100% I 5p"], [10.4, 16.2, 4, "87% I 5p"], [10.6, 13.2, 6, "95% I 5p"], [11.1, 24.8, 2, "79% I 5p"], [11.1, 27.6, 2, "75% I 5p, 22% Ti 3d"], [12.0, 15.8, 1, "80% I 5p"], [12.0, 33.4, 1, "64% I 5p, 21% Ti 3d"], [21.0, 11.6, 5, "93% I 5s"], [21.2, 10.6, 1, "84% I 5s"], [45.3, 65.2, 3, "99% Ti 3p", "DFT's"], [46.4, 65.4, 3, "99% Ti 3p", "DFT's"], [71.1, 36.9, 2, "99% Ti 3s", "DFT's"]], "BEB_cross_section_Å²": {"10 eV": 0.0883, "12 eV": 2.16, "15 eV": 6.33, "20 eV": 11.4, "30 eV": 17.0, "50 eV": 19.9, "70 eV": 19.6, "100 eV": 18.0, "200 eV": 13.3, "500 eV": 7.37, "1000 eV": 4.37}, "its_peak": {"eV": 56, "Å²": 20.0}, "BEB_rate_coefficient_for_Maxwellian_electrons_m³_per_s": {"kT = 2 eV": 1e-15, "kT = 3 eV": 7.6e-15, "kT = 5 eV": 4.2e-14, "kT = 10 eV": 1.8e-13}, "agreement": "Its first level, at 9.31 eV, is 6% above ωB97M-V's vertical ionisation energy without its spin–orbit shift. Its peak is 9% above that on Hartree–Fock's levels, and its rate at kT = 3 eV is 23% above theirs."}, "in_ωB97M-V": {"dipole_moment_D": 0.01, "mean_polarisability_Å³": 21.6}, "atoms_in_ωB97X-D3(BJ)_Å": "Ti 0.000 0.000 0.000; I -2.334 -0.955 0.016; I 1.419 -0.097 2.083; I 0.912 1.059 -2.099", "notes_on_the_results": {"doubts": ["ωB97M-V is 0.75 eV from CCSD(T) for the vertical ionisation energy, so the main value is unsure.", "CCSD(T) is unsure, since its triples move it by 1.01 eV for the vertical ionisation energy."]}, "run_times": ["ωB97X-D3(BJ) relaxations of a neutral species, with its vibrations, and its single points in four functionals and with spin–orbit coupling, and its ions at that structure, its Hartree–Fock orbitals and its dipole in small fields, in PySCF (4 atoms): 1,010 s on 8 vCPUs (AMD EPYC).", "ωB97X-D3(BJ) single points of a neutral and its cation, with the neutral's Hartree–Fock orbitals and G0W0 levels, in PySCF (4 atoms): 95 s on 8 vCPUs (AMD EPYC)."]}